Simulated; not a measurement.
{"formula": "Ge2N3H", "space_group": "Cmc2_1", "property": "refractive index and optical absorption", "method": {"name": "r²SCAN by independent particles, moved to HSE06's gap, without excitons, local fields, phonons or spin–orbit coupling", "program": "dft", "known_error": "In our tests on 54 crystals with direct gaps over 1.2 eV, it missed the refractive index measured below the gap by 3% on average, while Abbe numbers were about a quarter too high, and absorption near the edge was often only half the measured."}, "notes": ["The remaining notes are on the crystal's structure and ground state.", "The gap in r²SCAN is typically 20 to 30% too narrow, by our tests."], "structure": {"cell": {"a": 9.667, "b": 5.655, "c": 5.077}, "sites": [["Ge", "8b", 0.1719, 0.1648, 0], ["N", "4a", 0, 0.2836, 0.0678], ["N", "8b", 0.2021, 0.1286, 0.6462], ["H", "4a", 0, 0.3897, 0.23]], "relaxed_in": "r²SCAN", "starting_structure": "a calculated one, made by putting other elements into a structure from the Materials Project or the Crystallography Open Database and relaxing it with the learned potential PET-OMat"}, "values": {"refractive_index_at_long_wavelengths": 1.98, "electronic_permittivity": 3.92, "refractive_index_at_589_nm": 2.02, "refractive_index_at_589_nm_by_polarisation": {"along a": 2.0, "along b": 2.03, "along c": 2.02}, "birefringence_at_long_wavelengths": 0.029, "birefringence_at_589_nm": 0.03, "abbe_number": 37, "onset_of_direct_absorption_at_1_per_μm_eV": 4.8, "onset_above_band_gap_eV": 0.25, "onset_of_direct_absorption_at_10_per_μm_eV": 5.54, "direct_absorption_at_589_nm_per_μm": 0, "efficiency_of_an_ideal_solar_cell_0.5_μm_thick_by_direct_absorption_percent": 0.0}, "ground_state": {"method": "r²SCAN", "program": "dft", "energy_above_hull_meV_per_atom": 0, "magnetic_order": "none"}, "notes_on_the_results": {"notes": ["Every transition is moved up by 1.00 eV, which makes the least direct gap 4.74 eV, as in HSE06. The band gap in HSE06 is 4.56 eV, and without phonons nothing is absorbed between the two.", "The transition across r²SCAN's least direct gap, at Γ, is allowed: its Kane energy 2|p|²/m is 2.31 eV, as a mean over polarisations (0.00 along a, 0.00 along b and 6.9 along c). Another strong transition lies only 0.10 eV higher, and isn't counted.", "Some polarisation reaches 1 per μm at 4.75 eV, and at 4.93 eV all of them do, a spread of 0.17 eV. By axis, it is first reached at 4.93 eV along a, 4.84 eV along b and 4.75 eV along c.", "Up to 12 eV, the mean ε₂, smoothed by 0.1 eV, has peaks of 5.0 at 7.3 eV and 6.0 at 9.4 eV.", "The onsets share the error of HSE06's gap. In our tests on crystals other than halides to which it gave 4 to 6 eV, HSE06 missed 14 measured band gaps by 0.4 eV on average, nearly always too narrow, and 28 edges of absorption by as much, either way."]}, "run_times": {"this_property": ["HSE06 single point with band energies (12 atoms, 36 k-points, bands at 5 k-points): 13 s on 16 vCPUs (AMD EPYC).", "r²SCAN single point with independent-particle optics (12 atoms, 120 k-points, 60-point k-mesh for the optics, 77 bands, k·p interpolation between the k-points): 21 s on 4 vCPUs (AMD EPYC).", "r²SCAN single point with independent-particle optics (12 atoms, 120 k-points, 1 k-point for the optics, 20 empty bands): 13 s on 4 vCPUs (AMD EPYC).", "Together these used 5.7 vCPU-minutes."]}}